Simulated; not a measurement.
{"formula": "CoNi5", "space_group": "Amm2", "property": "electric field gradients and quadrupole couplings", "method": {"name": "r²SCAN", "program": "our DFT code", "known_error": "In our tests on 74 crystals, none a known magnet or with a U, 83 quadrupole couplings lay typically 10% from the measured ones, but small ones can be far off, and in four salts with nearly degenerate d orbitals Fe's Mössbauer splittings were mostly 1.6 to 3 times too large."}, "notes": ["The gradients are for atoms at rest. Vzz is the tensor's principal value of largest size. A coupling is the size of eQVzz/h, for the isotope's tabulated quadrupole moment Q (Stone, IAEA, INDC(NDS)-0833, 2021). A site's number counts its element's sites in the structure's order.", "The gradients are those of the magnetic state, whose order, uneven filling of the orbitals or slight distortion can give a site a gradient or an asymmetry that the structure's symmetry forbids. Where it makes a site's atoms differ, the largest is given. An NQR line leaves out the hyperfine field of that order, which would split it.", "The remaining notes are on the crystal's structure and ground state.", "r²SCAN puts the magnetic metals Cr, Fe and Co too low in energy beside many of their compounds, so one that has been made can seem unstable, most of all where that element is among its competing phases.", "r²SCAN can give a metal moments that are too large, or that the real one lacks, and can choose the wrong order."], "caution": "Some of these results are doubtful; see the notes after them.", "values": {"sites": {"Co": {"Vzz_1e21_V_per_m2": 1.11, "asymmetry": 0.75, "Vzz_axis": "along a", "isotope": "59Co", "quadrupole_coupling_size_MHz": 11.3, "highest_NQR_line_MHz": 2.28}, "Ni1": {"Vzz_1e21_V_per_m2": 0.84, "asymmetry": 0.38, "isotope": "61Ni", "quadrupole_coupling_size_MHz": 3.3, "highest_NQR_line_MHz": 1.69}, "Ni2": {"Vzz_1e21_V_per_m2": 0.31, "asymmetry": 0.96, "isotope": "61Ni", "quadrupole_coupling_size_MHz": 1.22, "highest_NQR_line_MHz": 0.7}, "Ni3": {"Vzz_1e21_V_per_m2": 1.03, "asymmetry": 0.25, "isotope": "61Ni", "quadrupole_coupling_size_MHz": 4.04, "highest_NQR_line_MHz": 2.04}, "Ni4": {"Vzz_1e21_V_per_m2": 0.24, "asymmetry": 0.58, "isotope": "61Ni", "quadrupole_coupling_size_MHz": 0.925, "highest_NQR_line_MHz": 0.488}, "Ni5": {"Vzz_1e21_V_per_m2": 0.43, "asymmetry": 0.92, "isotope": "61Ni", "quadrupole_coupling_size_MHz": 1.68, "highest_NQR_line_MHz": 0.953}}}, "structure": {"cell": {"a": 4.031, "b": 2.447, "c": 12.821}, "sites": [["Co", "2a", 0, 0, 0], ["Ni", "2a", 0, 0, 0.3334], ["Ni", "2a", 0, 0, 0.6655], ["Ni", "2b", 0.5, 0, 0.1089], ["Ni", "2b", 0.5, 0, 0.4416], ["Ni", "2b", 0.5, 0, 0.7749]], "relaxed_in": "r²SCAN", "starting_structure": "a calculated one from the Alexandria database"}, "ground_state": {"method": "r²SCAN", "program": "our DFT code", "energy_above_hull_meV_per_atom": 36, "magnetic_order": "ferromagnetic"}, "notes_on_the_results": {"notes": ["By Löwdin's projections, Co's d orbitals hold 7.71 electrons, and dxy + dx²−y² − (dxz + dyz)/2 − dz² is +0.03, with z along the axis of Vzz. These counts move charge from anions to cations, so they compare only between sites with like neighbours, and to about 0.03 electron. A positive imbalance makes Vzz more positive, but uneven p orbitals, which aren't counted, often outweigh it.", "The gradient at Ni1, Ni2, Ni3, Ni4 and Ni5 is less sure than the known error says. In our repeats of gradients over 0.3 × 10²¹ V/m² that passed our other checks, our DFT code's and VASP's sizes differed by over a quarter at 17 of 48 sites of Ni and 12 of 44 of Ir, against 4% of all others.", "At Ni1, Ni2, Ni3, Ni4 and Ni5, a coarser mesh of k-points may change the gradient by up to a quarter, or by 0.04 × 10²¹ V/m² where it is small.", "Where the asymmetry is near 1, Vzz's sign and axis say little.", "The remaining notes are on the crystal's structure and ground state.", "Another structure of this formula, one from Alexandria in space group P4/mmm, lies 30 meV per atom below the crystal."]}, "run_times": {"this_property": ["Our DFT code, r²SCAN single point with electric field gradients, 2 runs (6 atoms, spin-polarised): 98 s (2,880 k-points) and 3.6 min (6,500 k-points) on 16 vCPUs (AMD EPYC).", "Our DFT code, r²SCAN single point (6 atoms, 1,440 k-points, spin-polarised): 3.5 min on 4 vCPUs (AMD EPYC).", "Together these used 97 vCPU-minutes."]}}